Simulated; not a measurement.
{"formula": "Ti3Ni2IrGa3", "space_group": "P-62m", "property": "a calculation that gave no result", "of": {"calculation": "magnetocrystalline anisotropy", "settings": {"functional": "r2SCAN", "self-consistent": false}}, "method": {"name": "magnetocrystalline anisotropy, for the crystal as relaxed in r²SCAN", "program": "dft"}, "caution": "The crystal's structure or ground state is in some doubt; see the notes after the results.", "structure": {"cell": {"a": 7.049, "c": 2.955}, "sites": [["Ti", "3f", 0.3778, 0, 0], ["Ni", "2d", "1/3", "2/3", 0.5], ["Ir", "1a", 0, 0, 0], ["Ga", "3g", 0.7003, 0, 0.5]], "relaxed_in": "r²SCAN", "starting_structure": "a calculated one from the Open Quantum Materials Database"}, "ground_state": {"method": "r²SCAN", "program": "dft", "energy_above_hull_meV_per_atom": 72, "magnetic_order": "ferromagnetic"}, "notes_on_the_results": {"notes": ["The anisotropy is not settled, since the spins' response to spin–orbit coupling could not be solved.", "The remaining notes are on the crystal's structure and ground state.", "DFT often gives a metal weak moments that the real one lacks, so this one's may not be real."]}, "run_times": {"this_calculation": ["r²SCAN single point with force-theorem magnetic anisotropy, stopped by an error (9 atoms, 351 k-points, spin-polarised): 62 s on 16 vCPUs (Intel Xeon)."]}}